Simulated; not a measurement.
{"formula": "TaS3", "space_group": "P2_1/m", "property": "shifts of the vibrations at Γ with pressure", "method": {"name": "harmonic modes at Γ, from force constants by displacements in r²SCAN+rVV10, in cells with 2% less and more volume, with the shape and atoms relaxed", "program": "The DFT code, with our own scripts for the modes and their slopes", "known_error": "In our only test on a metal, Sb, the slope was nearly twice the measured one, while in 14 insulators without moments, half of 62 measured slopes, all under 10 cm⁻¹ per GPa, were met within 0.4."}, "notes": ["A Grüneisen parameter is −d ln ν/d ln V, and a slope is that times the frequency over the bulk modulus, both at zero pressure and 0 K.", "Under 50 cm⁻¹ neither a Grüneisen parameter nor a slope counts as a value, since a small error in the forces can change them much.", "In our tests, two codes' Grüneisen parameters differed by up to 0.15 for lines above 170 cm⁻¹, and mostly by up to 0.4 for those from 90 to 150, and none under 90 was compared. For a line near 90 cm⁻¹ that pressure softens fast, they were −5.9 and −4.4.", "In our tests on 20 non-magnetic metals in r²SCAN, 1.5 times the k-points along each axis changed the highest line's Grüneisen parameter by 3% or less in 18, and by 10 and 14% in the other two.", "The cell's angles change too, so the axes' changes needn't add up to the volume's.", "The k-points can move a metal's low modes far: in our tests a denser mesh raised one by half in one metal, and made a large imaginary one real in another.", "The values leave out spin–orbit coupling."], "caution": "Some of these results are doubtful; see the notes after them.", "structure": {"cell": {"a": 9.562, "b": 3.349, "c": 14.738, "beta": 107.68}, "sites": [["Ta", "2e", 0.0241, 0.25, 0.3815], ["Ta", "2e", 0.339, 0.25, 0.041], ["Ta", "2e", 0.3945, 0.25, 0.7023], ["S", "2e", 0.1265, 0.25, 0.5643], ["S", "2e", 0.4053, 0.25, 0.2238], ["S", "2e", 0.4612, 0.25, 0.9062], ["S", "2e", 0.5847, 0.25, 0.4159], ["S", "2e", 0.7706, 0.25, 0.2535], ["S", "2e", 0.7717, 0.25, 0.5995], ["S", "2e", 0.8251, 0.25, 0.0693], ["S", "2e", 0.8397, 0.25, 0.9315], ["S", "2e", 0.9344, 0.25, 0.7343]], "relaxed_in": "r²SCAN+rVV10", "starting_structure": "a measured one from the Crystallography Open Database"}, "values": {"highest_mode_slope_cm-1_per_GPa": -4.0, "highest_mode_gruneisen_parameter": -0.31, "least_gruneisen_parameter_of_modes_from_50_cm-1": -0.47, "modes": [{"frequency_cm-1": 44, "symmetry": "Ag", "allowed_in": "Raman", "gruneisen_parameter": null, "slope_cm-1_per_GPa": null, "kinetic_energy_and_motion": "Ta 64%, S 36%"}, {"frequency_cm-1": 48, "symmetry": "Bu", "allowed_in": "infrared", "gruneisen_parameter": null, "slope_cm-1_per_GPa": null, "kinetic_energy_and_motion": "Ta 65%, S 35%"}, {"frequency_cm-1": 51, "symmetry": "Au", "allowed_in": "infrared", "gruneisen_parameter": 1.2, "slope_cm-1_per_GPa": 1.5, "kinetic_energy_and_motion": "Ta 65%, S 35%"}, {"frequency_cm-1": 60, "symmetry": "Bg", "allowed_in": "Raman", "gruneisen_parameter": 1.1, "slope_cm-1_per_GPa": 1.6, "kinetic_energy_and_motion": "Ta 74%, S 26%"}, {"frequency_cm-1": 60, "symmetry": "Ag", "allowed_in": "Raman", "gruneisen_parameter": 3.1, "slope_cm-1_per_GPa": 4.6, "kinetic_energy_and_motion": "Ta 71%, S 29%"}, {"frequency_cm-1": 77, "symmetry": "Bu", "allowed_in": "infrared", "gruneisen_parameter": 2.0, "slope_cm-1_per_GPa": 3.8, "kinetic_energy_and_motion": "Ta 68%, S 32%"}, {"frequency_cm-1": 84, "symmetry": "Bg", "allowed_in": "Raman", "gruneisen_parameter": 0.8, "slope_cm-1_per_GPa": 1.6, "kinetic_energy_and_motion": "Ta 68%, S 32%"}, {"frequency_cm-1": 84, "symmetry": "Au", "allowed_in": "infrared", "gruneisen_parameter": 1.1, "slope_cm-1_per_GPa": 2.3, "kinetic_energy_and_motion": "Ta 81%, S 19%"}, {"frequency_cm-1": 92, "symmetry": "Bg", "allowed_in": "Raman", "gruneisen_parameter": 1.0, "slope_cm-1_per_GPa": 2.2, "kinetic_energy_and_motion": "Ta 75%, S 25%"}, {"frequency_cm-1": 99, "symmetry": "Bu", "allowed_in": "infrared", "gruneisen_parameter": 2.1, "slope_cm-1_per_GPa": 5.0, "kinetic_energy_and_motion": "Ta 79%, S 21%"}, {"frequency_cm-1": 102, "symmetry": "Ag", "allowed_in": "Raman", "gruneisen_parameter": 1.1, "slope_cm-1_per_GPa": 2.7, "kinetic_energy_and_motion": "Ta 70%, S 30%"}, {"frequency_cm-1": 110, "symmetry": "Ag", "allowed_in": "Raman", "gruneisen_parameter": 1.0, "slope_cm-1_per_GPa": 2.7, "kinetic_energy_and_motion": "Ta 69%, S 31%"}, {"frequency_cm-1": 117, "symmetry": "Bu", "allowed_in": "infrared", "gruneisen_parameter": 1.2, "slope_cm-1_per_GPa": 3.4, "kinetic_energy_and_motion": "Ta 78%, S 22%"}, {"frequency_cm-1": 126, "symmetry": "Ag", "allowed_in": "Raman", "gruneisen_parameter": 0.9, "slope_cm-1_per_GPa": 3.0, "kinetic_energy_and_motion": "Ta 74%, S 26%"}, {"frequency_cm-1": 139, "symmetry": "Ag", "allowed_in": "Raman", "gruneisen_parameter": 0.9, "slope_cm-1_per_GPa": 3.0, "kinetic_energy_and_motion": "Ta 76%, S 24%"}, {"frequency_cm-1": 149, "symmetry": "Bu", "allowed_in": "infrared", "gruneisen_parameter": 1.5, "slope_cm-1_per_GPa": 5.6, "kinetic_energy_and_motion": "S 95%; shifts S₂ groups"}, {"frequency_cm-1": 155, "symmetry": "Bu", "allowed_in": "infrared", "gruneisen_parameter": 1.0, "slope_cm-1_per_GPa": 4.0, "kinetic_energy_and_motion": "S 93%"}, {"frequency_cm-1": 163, "symmetry": "Ag", "allowed_in": "Raman", "gruneisen_parameter": 1.4, "slope_cm-1_per_GPa": 5.4, "kinetic_energy_and_motion": "S 79%, Ta 21%"}, {"frequency_cm-1": 170, "symmetry": "Ag", "allowed_in": "Raman", "gruneisen_parameter": 0.91, "slope_cm-1_per_GPa": 3.8, "kinetic_energy_and_motion": "S 75%, Ta 25%"}, {"frequency_cm-1": 199, "symmetry": "Ag", "allowed_in": "Raman", "gruneisen_parameter": 0.8, "slope_cm-1_per_GPa": 3.9, "kinetic_energy_and_motion": "S 91%"}, {"frequency_cm-1": 200, "symmetry": "Bu", "allowed_in": "infrared", "gruneisen_parameter": 0.75, "slope_cm-1_per_GPa": 3.7, "kinetic_energy_and_motion": "S 91%"}, {"frequency_cm-1": 202, "symmetry": "Bg", "allowed_in": "Raman", "gruneisen_parameter": 1.01, "slope_cm-1_per_GPa": 5.0, "kinetic_energy_and_motion": "S 92%; stretches Ta–S"}, {"frequency_cm-1": 203, "symmetry": "Au", "allowed_in": "infrared", "gruneisen_parameter": 0.88, "slope_cm-1_per_GPa": 4.4, "kinetic_energy_and_motion": "S 93%; stretches Ta–S"}, {"frequency_cm-1": 229, "symmetry": "Au", "allowed_in": "infrared", "gruneisen_parameter": 1.02, "slope_cm-1_per_GPa": 5.7, "kinetic_energy_and_motion": "S 99%; turns S₂ groups"}, {"frequency_cm-1": 231, "symmetry": "Bg", "allowed_in": "Raman", "gruneisen_parameter": 0.94, "slope_cm-1_per_GPa": 5.3, "kinetic_energy_and_motion": "S 98%; turns S₂ groups"}, {"frequency_cm-1": 237, "symmetry": "Bu", "allowed_in": "infrared", "gruneisen_parameter": 0.95, "slope_cm-1_per_GPa": 5.6, "kinetic_energy_and_motion": "S 84%, Ta 16%; stretches Ta–S"}, {"frequency_cm-1": 240, "symmetry": "Au", "allowed_in": "infrared", "gruneisen_parameter": 0.89, "slope_cm-1_per_GPa": 5.2, "kinetic_energy_and_motion": "S 95%; turns S₂ groups"}, {"frequency_cm-1": 242, "symmetry": "Bg", "allowed_in": "Raman", "gruneisen_parameter": 0.76, "slope_cm-1_per_GPa": 4.5, "kinetic_energy_and_motion": "S 95%"}, {"frequency_cm-1": 244, "symmetry": "Au", "allowed_in": "infrared", "gruneisen_parameter": 0.71, "slope_cm-1_per_GPa": 4.3, "kinetic_energy_and_motion": "S 97%"}, {"frequency_cm-1": 245, "symmetry": "Bg", "allowed_in": "Raman", "gruneisen_parameter": 0.71, "slope_cm-1_per_GPa": 4.3, "kinetic_energy_and_motion": "S 97%"}, {"frequency_cm-1": 252, "symmetry": "Au", "allowed_in": "infrared", "gruneisen_parameter": 0.6, "slope_cm-1_per_GPa": 3.7, "kinetic_energy_and_motion": "S 92%; stretches Ta–S"}, {"frequency_cm-1": 252, "symmetry": "Ag", "allowed_in": "Raman", "gruneisen_parameter": -0.26, "slope_cm-1_per_GPa": -1.6, "kinetic_energy_and_motion": "S 84%, Ta 16%"}, {"frequency_cm-1": 258, "symmetry": "Bg", "allowed_in": "Raman", "gruneisen_parameter": 0.62, "slope_cm-1_per_GPa": 4.0, "kinetic_energy_and_motion": "S 94%; stretches Ta–S"}, {"frequency_cm-1": 259, "symmetry": "Ag", "allowed_in": "Raman", "gruneisen_parameter": 0.57, "slope_cm-1_per_GPa": 3.6, "kinetic_energy_and_motion": "S 92%"}, {"frequency_cm-1": 260, "symmetry": "Bu", "allowed_in": "infrared", "gruneisen_parameter": 0.67, "slope_cm-1_per_GPa": 4.3, "kinetic_energy_and_motion": "S 88%; stretches Ta–S"}, {"frequency_cm-1": 265, "symmetry": "Bu", "allowed_in": "infrared", "gruneisen_parameter": 0.09, "slope_cm-1_per_GPa": 0.6, "kinetic_energy_and_motion": "S 85%, Ta 15%"}, {"frequency_cm-1": 265, "symmetry": "Au", "allowed_in": "infrared", "gruneisen_parameter": 0.62, "slope_cm-1_per_GPa": 4.0, "kinetic_energy_and_motion": "S 89%; stretches Ta–S"}, {"frequency_cm-1": 267, "symmetry": "Bg", "allowed_in": "Raman", "gruneisen_parameter": 0.57, "slope_cm-1_per_GPa": 3.8, "kinetic_energy_and_motion": "S 83%, Ta 17%; shifts S₂ groups"}, {"frequency_cm-1": 269, "symmetry": "Au", "allowed_in": "infrared", "gruneisen_parameter": 0.49, "slope_cm-1_per_GPa": 3.2, "kinetic_energy_and_motion": "S 86%; stretches Ta–S"}, {"frequency_cm-1": 272, "symmetry": "Bg", "allowed_in": "Raman", "gruneisen_parameter": 0.63, "slope_cm-1_per_GPa": 4.2, "kinetic_energy_and_motion": "S 80%, Ta 20%; stretches Ta–S"}, {"frequency_cm-1": 273, "symmetry": "Ag", "allowed_in": "Raman", "gruneisen_parameter": 0.64, "slope_cm-1_per_GPa": 4.3, "kinetic_energy_and_motion": "S 96%"}, {"frequency_cm-1": 280, "symmetry": "Bu", "allowed_in": "infrared", "gruneisen_parameter": 0.26, "slope_cm-1_per_GPa": 1.8, "kinetic_energy_and_motion": "S 87%"}, {"frequency_cm-1": 296, "symmetry": "Ag", "allowed_in": "Raman", "gruneisen_parameter": 0.5, "slope_cm-1_per_GPa": 3.7, "kinetic_energy_and_motion": "S 84%, Ta 16%; shifts S₂ groups"}, {"frequency_cm-1": 298, "symmetry": "Au", "allowed_in": "infrared", "gruneisen_parameter": 0.24, "slope_cm-1_per_GPa": 1.8, "kinetic_energy_and_motion": "S 79%, Ta 21%; stretches Ta–S"}, {"frequency_cm-1": 299, "symmetry": "Bu", "allowed_in": "infrared", "gruneisen_parameter": 0.35, "slope_cm-1_per_GPa": 2.6, "kinetic_energy_and_motion": "S 85%"}, {"frequency_cm-1": 303, "symmetry": "Au", "allowed_in": "infrared", "gruneisen_parameter": 0.35, "slope_cm-1_per_GPa": 2.6, "kinetic_energy_and_motion": "S 80%, Ta 20%; stretches Ta–S"}, {"frequency_cm-1": 304, "symmetry": "Bg", "allowed_in": "Raman", "gruneisen_parameter": 0.18, "slope_cm-1_per_GPa": 1.4, "kinetic_energy_and_motion": "S 89%; stretches Ta–S"}, {"frequency_cm-1": 309, "symmetry": "Bu", "allowed_in": "infrared", "gruneisen_parameter": 0.59, "slope_cm-1_per_GPa": 4.5, "kinetic_energy_and_motion": "S 95%; stretches Ta–S"}, {"frequency_cm-1": 311, "symmetry": "Bg", "allowed_in": "Raman", "gruneisen_parameter": 0.28, "slope_cm-1_per_GPa": 2.2, "kinetic_energy_and_motion": "S 90%; stretches Ta–S"}, {"frequency_cm-1": 319, "symmetry": "Ag", "allowed_in": "Raman", "gruneisen_parameter": 0.63, "slope_cm-1_per_GPa": 5.0, "kinetic_energy_and_motion": "S 93%; stretches Ta–S"}, {"frequency_cm-1": 329, "symmetry": "Ag", "allowed_in": "Raman", "gruneisen_parameter": 0.53, "slope_cm-1_per_GPa": 4.3, "kinetic_energy_and_motion": "S 92%; stretches Ta–S"}, {"frequency_cm-1": 330, "symmetry": "Bu", "allowed_in": "infrared", "gruneisen_parameter": 0.48, "slope_cm-1_per_GPa": 3.9, "kinetic_energy_and_motion": "S 85%, Ta 15%; stretches Ta–S"}, {"frequency_cm-1": 331, "symmetry": "Ag", "allowed_in": "Raman", "gruneisen_parameter": 0.25, "slope_cm-1_per_GPa": 2.0, "kinetic_energy_and_motion": "S 85%; stretches Ta–S"}, {"frequency_cm-1": 333, "symmetry": "Bu", "allowed_in": "infrared", "gruneisen_parameter": 0.57, "slope_cm-1_per_GPa": 4.6, "kinetic_energy_and_motion": "S 83%, Ta 17%; stretches Ta–S"}, {"frequency_cm-1": 338, "symmetry": "Ag", "allowed_in": "Raman", "gruneisen_parameter": 0.58, "slope_cm-1_per_GPa": 4.9, "kinetic_energy_and_motion": "S 88%; stretches Ta–S"}, {"frequency_cm-1": 340, "symmetry": "Bu", "allowed_in": "infrared", "gruneisen_parameter": 0.54, "slope_cm-1_per_GPa": 4.5, "kinetic_energy_and_motion": "S 85%; stretches Ta–S"}, {"frequency_cm-1": 352, "symmetry": "Bu", "allowed_in": "infrared", "gruneisen_parameter": 0.48, "slope_cm-1_per_GPa": 4.2, "kinetic_energy_and_motion": "S 89%; stretches Ta–S"}, {"frequency_cm-1": 354, "symmetry": "Ag", "allowed_in": "Raman", "gruneisen_parameter": 0.47, "slope_cm-1_per_GPa": 4.1, "kinetic_energy_and_motion": "S 94%; stretches Ta–S"}, {"frequency_cm-1": 361, "symmetry": "Ag", "allowed_in": "Raman", "gruneisen_parameter": 0.6, "slope_cm-1_per_GPa": 5.3, "kinetic_energy_and_motion": "S 95%; stretches Ta–S"}, {"frequency_cm-1": 378, "symmetry": "Ag", "allowed_in": "Raman", "gruneisen_parameter": 0.34, "slope_cm-1_per_GPa": 3.2, "kinetic_energy_and_motion": "S 91%; stretches Ta–S"}, {"frequency_cm-1": 379, "symmetry": "Bu", "allowed_in": "infrared", "gruneisen_parameter": 0.27, "slope_cm-1_per_GPa": 2.5, "kinetic_energy_and_motion": "S 94%; stretches Ta–S"}, {"frequency_cm-1": 382, "symmetry": "Ag", "allowed_in": "Raman", "gruneisen_parameter": 0.44, "slope_cm-1_per_GPa": 4.2, "kinetic_energy_and_motion": "S 95%; stretches Ta–S"}, {"frequency_cm-1": 391, "symmetry": "Bu", "allowed_in": "infrared", "gruneisen_parameter": 0.34, "slope_cm-1_per_GPa": 3.3, "kinetic_energy_and_motion": "S 94%; stretches Ta–S"}, {"frequency_cm-1": 393, "symmetry": "Ag", "allowed_in": "Raman", "gruneisen_parameter": 0.23, "slope_cm-1_per_GPa": 2.3, "kinetic_energy_and_motion": "S 97%; stretches Ta–S"}, {"frequency_cm-1": 397, "symmetry": "Bu", "allowed_in": "infrared", "gruneisen_parameter": 0.26, "slope_cm-1_per_GPa": 2.5, "kinetic_energy_and_motion": "S 95%; stretches Ta–S"}, {"frequency_cm-1": 458, "symmetry": "Ag", "allowed_in": "Raman", "gruneisen_parameter": -0.47, "slope_cm-1_per_GPa": -5.3, "kinetic_energy_and_motion": "S 95%; stretches S–S"}, {"frequency_cm-1": 460, "symmetry": "Bu", "allowed_in": "infrared", "gruneisen_parameter": -0.47, "slope_cm-1_per_GPa": -5.3, "kinetic_energy_and_motion": "S 95%; stretches S–S"}, {"frequency_cm-1": 502, "symmetry": "Bu", "allowed_in": "infrared", "gruneisen_parameter": -0.39, "slope_cm-1_per_GPa": -4.8, "kinetic_energy_and_motion": "S 98%; stretches S–S"}, {"frequency_cm-1": 509, "symmetry": "Ag", "allowed_in": "Raman", "gruneisen_parameter": -0.31, "slope_cm-1_per_GPa": -4.0, "kinetic_energy_and_motion": "S 98%; stretches S–S"}], "bulk_modulus_GPa": 41, "percent_change_of_axes_for_1_percent_of_volume": {"a": 0.52, "b": 0.1, "c": 0.47}}, "ground_state": {"method": "r²SCAN+rVV10", "program": "dft", "energy_above_hull_meV_per_atom": 0, "magnetic_order": "none"}, "notes_on_the_results": {"notes": ["If it's really a metal, free electrons largely hide the infrared lines.", "In its harmonic spectrum, by frozen waves, a mode at Γ or on the zone's boundary is too soft, beside the calculation's noise, to be sure of its frequency or that it's real."]}, "run_times": {"this_property": ["r²SCAN+rVV10 relaxation in a fixed cell, 7 runs (24 atoms, 216 k-points): from 41 s (4 steps) to 85 s (6 steps) on 16 vCPUs (AMD EPYC), summing to 6.9 min.", "r²SCAN+rVV10 finite-difference Γ-point phonons with their ground state, 3 runs (24 atoms, 216 k-points): 44 to 50 min each on 16 vCPUs (AMD EPYC), summing to 2.3 h.", "Together these used 39 vCPU-hours."]}}